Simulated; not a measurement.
{"formula": "Y2Ni4InGe3", "space_group": "P-4m2", "property": "optical response and colour of a metal", "method": {"name": "r²SCAN", "program": "dft", "known_error": "In our tests on 21 metals, its reflectance near 633 nm missed the measured one by 4 percentage points in the median, but by 19 to 28 in copper, TiN and AuAl₂, and in an earlier test by 38 in VN."}, "notes": ["The spectrum is that of independent particles, without local fields or spin–orbit coupling. The free electrons' damping isn't calculated, but taken as 0.1 eV. The transitions between bands are smeared by 0.1 eV, and their lifetimes, which would smooth peaks and dips, are left out.", "A reflectance is a flat surface's at normal incidence, and the colour is that of its mirror reflection in daylight. They and ε are means over polarisations. The film is free-standing and has that mean ε, and the sunlight is AM1.5G. The sphere is far smaller than the wavelength, and a value for a range is a mean over photon energy.", "The lowest plasmon is taken as the first energy at which ε₁ rises through zero with an ε₂ under 2, or under 5 if that zero is sharp. The strongest peak of energy loss can lie far higher. Over 8 eV ε₁ often grazes zero, so the plasmon can be many eV wide, and another zero could have counted. Its energy hasn't been tested against measurement."], "structure": {"cell": {"a": 4.073, "c": 9.957}, "sites": [["Y", "2g", 0, 0.5, 0.238], ["Ni", "1a", 0, 0, 0], ["Ni", "1b", 0.5, 0.5, 0], ["Ni", "2g", 0, 0.5, 0.6457], ["In", "1c", 0.5, 0.5, 0.5], ["Ge", "1d", 0, 0, 0.5], ["Ge", "2g", 0, 0.5, 0.8767]], "relaxed_in": "r²SCAN", "starting_structure": "a calculated one from the Alexandria database"}, "values": {"unscreened_plasma_energy_of_free_electrons_eV": 4.6, "least_unscreened_plasma_energy_over_polarisations_eV": 4.03, "polarisation_of_plasmon_and_onset": "across c", "lowest_plasmon_eV": 15.51, "interband_onset_eV": null, "reflectance_percent": {"450 nm": 39, "550 nm": 49, "633 nm": 53, "650 nm": 53}, "permittivity_at_633_nm": {"ε1": -2.9, "ε2": 14}, "interband_ε2": {"0.5 eV": 64, "0.75 eV": 33, "1 eV": 20, "1.25 eV": 15, "1.5 eV": 12, "2 eV": 13, "3 eV": 9.2, "5 eV": 8.7}, "plasmonic_quality_−ε1/ε2_at_633_nm": 0.2, "colour_CIELAB": {"L*": 75, "a*": 0, "b*": 9, "C*": 9}, "sunlight_absorbed_by_an_opaque_piece_percent": 42, "daylight_through_a_10_nm_film_percent": 34, "width_of_hyperbolic_range_eV": 0.0, "absorption_of_a_small_sphere_in_water_um2_per_um3": {"400 to 700 nm": 22, "700 to 1350 nm": 7.6}, "mean_interband_ε2_from_800_to_2500_nm": 25}, "ground_state": {"method": "r²SCAN", "program": "dft", "energy_above_hull_meV_per_atom": 24, "magnetic_order": "none"}, "notes_on_the_results": {"notes": ["The free electrons' plasma energy is 4.60 eV (4.9 across c and 4.0 along c). The plasmon is given for light polarised across c, where the crystal conducts best. That polarisation's ε₁ first rises through zero at 1.59 eV, but with an ε₂ of 15 that is too damped to count as a plasmon. The lowest zero that is sharp, or has little loss, is the plasmon at 15.51 eV.", "For light polarised across c, the ε₂ of the transitions between bands is already over 1 at 0.3 eV, the lowest energy that is looked at, so no onset is given. A clear window, in which it stays under 1 just above the plasmon, is looked for only where the plasmon lies under 5 eV.", "The absorption of a small sphere of it in water has no strong, clear peak between 0.5 and 5 eV, but rises to 52 μm² per μm³ by 5 eV. The sphere's plasmon needs ε₁ near −3.5 and a small ε₂.", "From 2.31 eV to 2.80 eV, ε₁ is negative for one polarisation and positive for another, and that is the widest of several such stretches. But to count as hyperbolic it has to be larger in size than ε₂ in both, and no such range is 0.05 eV wide. Within that stretch it comes nearest at 2.51 eV, where ε is −2.3 + 10i across c and 1.8 + 8.5i along c."]}, "run_times": {"this_property": ["r²SCAN single point with independent-particle optics (10 atoms, 384 k-points, 192-point k-mesh for the optics, 158 bands, k·p interpolation between the k-points): 2.1 min on 4 vCPUs (AMD EPYC)."]}}